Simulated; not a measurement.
{"formula": "MgNiPtAl", "space_group": "F-43m", "property": "relaxed structure and formation energy", "method": {"name": "r²SCAN", "program": "our DFT code", "known_error": "On alloys and other crystals with few anions or none in our tests, it missed measured formation enthalpies by 0.05 eV per atom and volumes by 1.5% on average. Its competing phases and elements may have used any of our builds. Put on one zero, their energies agreed within 0.13 meV per atom in nine of ten, but about one magnetic run in fifty ended in another state."}, "notes": ["A learned potential took the relaxation's first steps, and DFT finished it. No distortion of lower symmetry was looked for, except any that an order of spins or orbitals brings, so the crystal may be unstable against one.", "The values with spin–orbit coupling rest on a further run, with no atom moved. All the others leave it out. In our tests on six compounds, our DFT code and VASP differed by 0.01 eV per atom on average in the coupling's effect on the formation energy.", "The hull is built from a list of measured and predicted phases of these elements, in the same method. Most of those were relaxed by a learned potential and then loosely by DFT, which in a few left the potential's cell as it was.", "In our tests the cohesive energies of 22 transition metals missed by 0.4 eV per atom on average, and a compound carries its elements' errors in proportion.", "The states at the Fermi level are averaged over about 0.1 eV.", "The formation energy is relative to hcp Mg, ferromagnetic fcc Ni, fcc Pt and fcc Al.", "Our list of phases has no other structure of this formula, so none was compared."], "structure": {"cell": {"a": 6.037}, "sites": [["Mg", "4a", 0, 0, 0], ["Ni", "4c", 0.25, 0.25, 0.25], ["Pt", "4d", 0.75, 0.75, 0.75], ["Al", "4b", 0.5, 0.5, 0.5]], "relaxed_in": "r²SCAN", "before_relaxation": {"source": "a calculated one from the Open Quantum Materials Database", "space_group": "F-43m", "cell": {"a": 6.071}, "sites": [["Mg", "4a", 0, 0, 0], ["Ni", "4c", 0.25, 0.25, 0.25], ["Pt", "4d", 0.75, 0.75, 0.75], ["Al", "4b", 0.5, 0.5, 0.5]]}}, "values": {"formation_energy_eV_per_atom": -0.719, "energy_above_hull_meV_per_atom": 75, "cohesive_energy_eV_per_atom": 4.63, "band_gap_eV": 0.0, "states_at_fermi_level_per_eV_per_atom": 0.47, "unenhanced_sommerfeld_coefficient_mJ_per_K2_per_mol_of_atoms": 1.1, "density_g_per_cm3": 9.21, "volume_Å3_per_atom": 13.75, "magnetic_order": "none", "formation_energy_with_spin_orbit_eV_per_atom": -0.704, "band_gap_with_spin_orbit_eV": 0.0, "states_at_fermi_level_with_spin_orbit_per_eV_per_atom": 0.47, "dimensions_of_bonding": 3, "is_polar": false, "nearest_neighbours_Å": {"Mg–Ni": 2.61, "Mg–Pt": 2.61, "Ni–Al": 2.61}, "neighbours": {"Mg": "4 Ni at 2.61 Å, 4 Pt at 2.61 Å and 6 Al at 3.02 Å", "Ni": "4 Mg at 2.61 Å, 4 Al at 2.61 Å and 6 Pt at 3.02 Å", "Pt": "4 Mg at 2.61 Å, 4 Al at 2.61 Å and 6 Ni at 3.02 Å", "Al": "4 Ni at 2.61 Å, 4 Pt at 2.61 Å and 6 Mg at 3.02 Å"}, "lowest_mixture_of_other_formulas": [{"formula": "NiAl", "space_group": "Pm-3m", "share_of_atoms": 0.5, "formation_energy_eV_per_atom": -0.676, "structure_is_from": "the Materials Project"}, {"formula": "MgPt", "space_group": "P4/mmm", "share_of_atoms": 0.5, "formation_energy_eV_per_atom": -0.912, "structure_is_by_analogy": true}], "energy_above_that_mixture_meV_per_atom": 75}, "notes_on_the_results": {"notes": ["No lower state came from starting with parallel or opposed spins. The first, coarse run had moments, which died in the relaxation."]}, "run_times": {"relaxation_and_ground_state": ["The learned potential PET-OMat, first guess at the structure, which DFT may not use (4 atoms): 7 s on 4 vCPUs (AMD EPYC).", "Our DFT code, r²SCAN single point, 7 runs: from 7 s (4 atoms, 6×6×6 k-mesh, spin-polarised) to 22 s (8 atoms, 256 k-points, spin-polarised, light settings) on 4 vCPUs (Intel Xeon), summing to 85 s.", "Our DFT code, r²SCAN relaxation, 3 runs (4 atoms): from 16 s (9×9×9 k-mesh, spin-polarised, 5 steps) to 27 s (16×16×16 k-mesh, 5 steps) on 4 vCPUs (Intel Xeon), summing to 61 s.", "Our DFT code, r²SCAN single point with band energies (4 atoms, 9×9×9 k-mesh, bands at 132 k-points): 13 s on 4 vCPUs (Intel Xeon).", "Our DFT code, r²SCAN single point with density of states (4 atoms, 14×14×14 k-mesh): 14 s on 4 vCPUs (Intel Xeon).", "Our DFT code, r²SCAN+SOC single point with density of states (4 atoms, 14×14×14 k-mesh): 5 s on 16 vCPUs (AMD EPYC).", "Together these used 13 vCPU-minutes."]}}